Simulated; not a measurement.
{"formula": "Mg9Si5", "space_group": "R32", "property": "refractive index and optical absorption", "method": {"name": "r²SCAN by independent particles, moved to HSE06's gap, without excitons, local fields, phonons or spin–orbit coupling", "program": "dft", "known_error": "In our tests on 54 crystals with direct gaps over 1.2 eV, it missed the refractive index measured below the gap by 3% on average, while Abbe numbers were about a quarter too high, and absorption near the edge was often only half the measured."}, "notes": ["Coordinates of k are in the reciprocal axes of the conventional cell."], "caution": "The crystal's structure or ground state is in some doubt; see the notes after the results.", "values": {"refractive_index_at_long_wavelengths": 5.03, "electronic_permittivity": 25.3, "refractive_index_at_589_nm": 5.91, "refractive_index_at_589_nm_by_polarisation": {"across c": 5.65, "along c": 6.4}, "birefringence_at_long_wavelengths": 0.146, "birefringence_at_589_nm": 0.749, "abbe_number": null, "onset_of_direct_absorption_at_1_per_μm_eV": 0.6, "onset_above_band_gap_eV": 0.32, "onset_of_direct_absorption_at_10_per_μm_eV": 1.08, "direct_absorption_at_589_nm_per_μm": 65, "efficiency_of_an_ideal_solar_cell_0.5_μm_thick_by_direct_absorption_percent": 3.4}, "structure": {"cell": {"a": 7.152, "c": 36.812}, "sites": [["Mg", "9d", 0.2566, 0, 0], ["Mg", "9e", 0.7477, 0, 0.5], ["Mg", "18f", 0.0153, 0.2694, 0.8892], ["Mg", "18f", 0.0155, 0.607, 0.0543], ["Si", "6c", 0, 0, 0.0557], ["Si", "6c", 0, 0, 0.1665], ["Si", "6c", 0, 0, 0.2335], ["Si", "6c", 0, 0, 0.3314], ["Si", "6c", 0, 0, 0.4423]], "relaxed_in": "r²SCAN", "starting_structure": "a calculated one from the Open Quantum Materials Database"}, "ground_state": {"method": "r²SCAN", "program": "dft", "energy_above_hull_meV_per_atom": 81, "magnetic_order": "none"}, "notes_on_the_results": {"notes": ["Every transition is moved up by 0.11 eV, which makes the least direct gap 0.52 eV, as in HSE06. The band gap in HSE06 is 0.28 eV, and without phonons nothing is absorbed between the two.", "The transition across r²SCAN's least direct gap, at a point near k = (0, 0.31, 0.99), is forbidden or nearly so: its Kane energy 2|p|²/m is under 0.01 eV. The first transition at that point whose mean Kane energy is 1 eV or more lies 1.41 eV higher.", "Some polarisation reaches 1 per μm at 0.58 eV, and at 0.93 eV all of them do, a spread of 0.35 eV. By axis, it is first reached at 0.58 eV across c and 0.93 eV along c. In between, the strongest absorption falls back to 0.93 per μm, at 0.80 eV.", "Up to 8 eV, the mean ε₂, smoothed by 0.1 eV, has a peak of 42 at 2.5 eV.", "Light of 589 nm lies above the direct gap, so the index there is the real part of a complex one, which we haven't tested and which can change fast with the wavelength. The mean index doesn't rise from 656 nm to 486, where it is 6.13 and 4.76, so it has no Abbe number.", "Sunlight (AM1.5G) offers 69.0 mA/cm² above the band gap of 0.28 eV, of which a film 500 nm thick on a mirror, with no reflection at its front, absorbs 59.8 by direct transitions. With only the radiative loss of a perfect absorber with that gap, a film's efficiency would be 3.4%.", "The onsets share the error of HSE06's gap. In our tests on 27 semiconductors to which it gave under 1 eV, HSE06 missed the measured gap by 0.2 eV on average.", "The remaining notes are on the crystal's structure and ground state.", "Another structure of this formula, one from the Materials Project in space group P6_3/m, lies 12 meV per atom below the crystal.", "In r²SCAN, a gap as narrow as this crystal's is often half the real one, or less."]}, "run_times": {"this_property": ["HSE06 single point with band energies, 3 runs (28 atoms, 32 k-points): from 95 s (bands at 4 k-points) to 2.5 min (bands at 11 k-points) on 16 vCPUs (AMD EPYC), summing to 6.4 min.", "r²SCAN single point with independent-particle optics (28 atoms, 64 k-points, 215 bands, k·p interpolation between the k-points): 1.7 min on 4 vCPUs (Intel Xeon).", "r²SCAN single point with independent-particle optics (28 atoms, 64 k-points, 1 k-point for the optics, 34 empty bands): 48 s on 4 vCPUs (Intel Xeon).", "Together these used 1.9 vCPU-hours."]}}